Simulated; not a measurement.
{"material": "amorphous Ge₃₈Sn₅Se₅₇", "nominal_atomic_percent": {"Ge": 38.0, "Se": 57.0, "Sn": 5.0}, "how_its_cells_were_made": "A learned potential (a NEP) cooled 6 melts of about 100 atoms (starting temperature 1200 K) at 0.7 K/ps, under 0.3 GPa, and another, PET-MAD, annealed them. VASP, in r²SCAN+rVV10 without spin, then relaxed each glass's atoms and volume at 0 K. The melts were cooled under a load, which was chosen to bring six trial glasses near their measured densities. So fast a quench leaves more disorder than a real glass has, and the composition may really crystallise or unmix.", "cell": "Number 1 of 6. One cell's values scatter about the glass's.", "atoms_in_the_cell": {"Ge": 38, "Se": 57, "Sn": 5}, "structure": {"method": "A learned potential's quench, last relaxed in r²SCAN+rVV10 by our DFT code.", "cubic_cell_side_angstrom": 14.16, "positions_angstrom": {"Ge": [[6.11, 5.31, 7.6], [10.66, 6.7, 12.21], [3.73, 8.24, 10.75], [6.45, 7.24, 3.95], [4.43, 3.45, 10.5], [7.16, 13.41, 7.43], [12.57, 2.12, 9.36], [3.01, 6.29, 3.89], [10.12, 3.26, 11.93], [9.3, 3.36, 1.34], [0.2, 7.53, 12.53], [2.05, 4.31, 4.98], [12.79, 3.82, 6.27], [3.63, 3.21, 1.99], [12.56, 10.35, 5.96], [1.92, 11.0, 12.06], [1.75, 11.52, 1.7], [9.79, 12.03, 6.58], [1.97, 4.08, 7.43], [1.67, 8.83, 9.28], [5.15, 1.86, 8.08], [12.88, 13.86, 2.09], [1.71, 0.99, 9.72], [4.39, 9.35, 0.27], [7.64, 11.12, 0.4], [8.25, 7.76, 1.06], [10.24, 10.22, 12.6], [3.4, 0.24, 0.05], [6.65, 0.37, 0.7], [9.98, 13.78, 12.84], [3.46, 12.64, 7.68], [10.28, 5.18, 3.78], [2.73, 9.86, 3.44], [12.49, 10.09, 9.93], [2.53, 10.16, 5.99], [9.68, 0.87, 2.33], [3.68, 7.05, 13.01], [9.88, 8.5, 5.35]], "Se": [[1.64, 5.77, 13.14], [1.49, 13.05, 13.11], [10.0, 9.56, 0.7], [10.54, 13.11, 1.02], [10.65, 4.84, 6.13], [10.38, 1.51, 10.12], [5.02, 9.32, 2.76], [1.12, 9.41, 13.66], [7.19, 4.18, 9.62], [5.04, 13.94, 6.36], [12.35, 1.63, 7.01], [9.03, 5.88, 13.73], [4.27, 10.43, 7.67], [10.24, 10.81, 4.55], [5.1, 5.16, 12.42], [5.61, 7.92, 9.4], [1.56, 12.42, 6.31], [13.69, 0.01, 10.02], [3.58, 5.19, 8.79], [1.37, 7.85, 3.25], [13.76, 11.72, 2.86], [14.02, 5.1, 7.9], [1.52, 2.65, 1.11], [4.23, 5.52, 1.98], [6.3, 3.14, 6.31], [13.81, 7.68, 10.2], [6.71, 8.99, 13.51], [5.53, 2.53, 0.69], [3.14, 13.48, 2.43], [2.01, 2.6, 11.38], [10.73, 7.49, 3.37], [4.52, 7.03, 5.54], [5.4, 12.85, 13.74], [3.45, 13.56, 9.89], [1.01, 8.55, 7.0], [7.1, 0.66, 9.29], [12.42, 6.96, 13.75], [7.89, 11.19, 7.79], [11.55, 4.1, 2.16], [12.38, 2.86, 13.07], [3.47, 2.46, 4.28], [10.9, 5.2, 10.41], [8.18, 1.23, 13.21], [8.11, 4.42, 3.34], [0.86, 11.07, 9.88], [11.36, 8.46, 7.15], [9.99, 8.6, 10.89], [4.17, 10.52, 11.48], [13.99, 3.94, 4.2], [8.51, 11.81, 12.2], [7.48, 13.95, 2.82], [8.85, 14.14, 5.93], [11.86, 12.22, 7.62], [12.37, 11.12, 12.22], [1.83, 1.71, 7.43], [7.73, 7.93, 6.02], [11.39, 0.28, 3.98]], "Sn": [[12.83, 0.19, 12.82], [7.16, 6.5, 11.14], [8.77, 2.57, 7.89], [1.14, 0.99, 3.25], [13.7, 4.17, 10.97]]}}, "density": {"method": "The volume that VASP's r²SCAN+rVV10 gave after the learned potential's quench.", "known_error": "It was about 4% under the measured density in 32 chalcogenide glasses and films.", "g_per_cm3": 4.59}, "thermal_conductivity": {"method": "Calculated by the harmonic theory of Allen and Feldman, in r²SCAN+rVV10 without spin, by our plane-wave PAW DFT code. That relaxed the cell's atoms again at its volume, to 0.003 eV/Å, and found its force constants by perturbation theory, at 300 eV and Γ. They were interpolated to 4×4×4 wavevectors, with the long-ranged forces of the Born charges. A mode's diffusivity sums its couplings to the others by the heat flux, and we gave that sum's delta function a Gaussian's standard deviation of 0.39 meV, which is four spacings of the lower half of the modes. The modes have Bose–Einstein statistics, and the structure is frozen at every temperature. Anharmonicity, the long free paths of sound waves, any electrons' heat and a film's interfaces are left out.", "known_error": "It usually reads low, and it failed its check on changes. For about 35 chalcogenide glasses and films at room temperature, it gave a median of about 0.75 of the measured value, and 0.6 to 1.15 for eight in ten. Most bulk selenides read about 0.7, as did Ge₂Sb₂Te₅, the best-measured film, while one laboratory's films and two Te-rich glasses mostly read high. It followed the changes among bulk Ge–Ga–Se glasses, but among like tellurides it did worse than assuming none. Other temperatures are unchecked, and many such glasses soften or crystallise below 600 K.", "at_300_k_w_per_m_k": 0.185, "along_x_y_and_z_at_300_k_w_per_m_k": [0.213, 0.209, 0.134], "by_temperature_w_per_m_k": {"100 K": 0.166, "150 K": 0.177, "200 K": 0.182, "250 K": 0.184, "300 K": 0.185, "400 K": 0.187, "500 K": 0.188, "600 K": 0.188}}, "dielectric_response": {"method": "Perturbation theory in r²SCAN+rVV10 by our DFT code, on one shifted k-point, with the ions' part from the harmonic modes at Γ. One soft mode can dominate that part in a cell.", "known_error": "These weren't checked against measurements, and defect levels in a quenched cell's gap can inflate them. In 99 chalcogenide cells the electronic constant was a median 6% above that of a method in VASP, and the static one 9%. In this cell, the program warned that the k-points may be too few for this response.", "electronic_dielectric_constant": 9.24, "static_dielectric_constant": 19.3, "mean_born_charges_e": {"Ge": 2.29, "Se": -1.81, "Sn": 3.21}}, "run_times": ["r²SCAN+rVV10 relaxation, perturbation theory with a field and Allen–Feldman sums in our DFT code (100 atoms): 1,029 s on 16 vCPUs (AMD EPYC)."]}